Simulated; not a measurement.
{"formula": "CrMoSe4", "space_group": "P-6m2", "property": "relaxed structure and formation energy", "method": {"name": "r²SCAN+rVV10", "program": "dft", "known_error": "On layered crystals in our tests, it missed measured formation enthalpies by 0.08 eV per atom and volumes by 1.9% on average. Its competing phases and elements may have used any of our builds. Put on one zero, their energies agreed within 0.13 meV per atom in nine of ten, but about one magnetic run in fifty ended in another state."}, "notes": ["A learned potential took the relaxation's first steps, and DFT finished it. No distortion of lower symmetry was looked for, except any that an order of spins or orbitals brings, so the crystal may be unstable against one.", "The hull is built from a list of measured and predicted phases of these elements, in the same method. Most of those were relaxed by a learned potential and then loosely by DFT, which in a few left the potential's cell as it was.", "In our tests the cohesive energies of 22 transition metals missed by 0.4 eV per atom on average, and a compound carries its elements' errors in proportion.", "A label such as Se1 counts that element's sites, in the structure's order.", "Through its 6 Se, Cr shares edges with 6 Cr. Through its 6 Se, Mo shares edges with 6 Mo.", "The formation energy is relative to antiferromagnetic bcc Cr, bcc Mo and trigonal Se.", "r²SCAN+rVV10 can give a metal moments that are too large, or that the real one lacks, and can choose the wrong order."], "caution": "Some of these results are doubtful; see the notes after them.", "values": {"formation_energy_eV_per_atom": -0.645, "energy_above_hull_meV_per_atom": 79, "cohesive_energy_eV_per_atom": 4.07, "band_gap_eV": 0.0, "states_at_fermi_level_per_eV_per_atom": 0.11, "unenhanced_sommerfeld_coefficient_mJ_per_K2_per_mol_of_atoms": 0.25, "density_g_per_cm3": 6.23, "volume_Å3_per_atom": 20.59, "magnetic_order": "antiferromagnetic", "kind_of_order_is_decided_in_this_method": true, "net_moment_μB_per_formula_unit": 0.0, "dimensions_of_bonding": 2, "is_polar": false, "nearest_neighbours_Å": {"Cr–Se": 2.47, "Mo–Se": 2.53}, "neighbours": {"Cr": "6 Se at 2.47 Å [CrSe₆ trigonal prism]", "Mo": "6 Se at 2.53 Å and 6 Mo at 3.31 Å [MoSe₆ trigonal prism]", "Se1": "3 Cr at 2.47 Å", "Se2": "3 Mo at 2.53 Å"}, "shortest_distances_of_other_pairs_Å": {"Cr–Cr": 3.31}, "lowest_mixture_of_other_formulas": [{"formula": "MoSe2", "space_group": "R3m", "share_of_atoms": 0.5, "formation_energy_eV_per_atom": -0.754, "structure_is_from": "the Materials Project"}, {"formula": "Cr2Se3", "space_group": "R-3", "share_of_atoms": 0.417, "formation_energy_eV_per_atom": -0.834, "structure_is_from": "the Materials Project"}, {"formula": "Se", "share_of_atoms": 0.083}], "energy_above_that_mixture_meV_per_atom": 79}, "structure": {"cell": {"a": 3.309, "c": 13.032}, "sites": [["Cr", "1a", 0, 0, 0], ["Mo", "1b", 0, 0, 0.5], ["Se", "2h", "1/3", "2/3", 0.1202], ["Se", "2i", "2/3", "1/3", 0.373]], "relaxed_in": "r²SCAN+rVV10", "before_relaxation": {"source": "a calculated one, made by putting other elements into a structure from the Materials Project or the Crystallography Open Database and relaxing it with the learned potential PET-OMat", "space_group": "Amm2", "cell": {"a": 19.608, "b": 3.271, "c": 5.666}, "sites": [["Cr", "2a", 0, 0, 0], ["Mo", "2b", 0.5, 0, 0.2229], ["Se", "4c", 0.0793, 0, 0.3331], ["Se", "4c", 0.414, 0, 0.8895]]}}, "notes_on_the_results": {"notes": ["The states at the Fermi level are averaged over about 0.1 eV. Its bands overlap so little that this average may be what gives it most of them, so they and the Sommerfeld coefficient are only rough.", "The crystal's relaxation moved far from the starting structure.", "The crystal's relaxation began in space group Amm2 with 6 atoms in the primitive cell, and ended within 0.03 Å of the higher symmetry of space group P-6m2.", "The strongest bonds, judged by their lengths, form layers, and the shortest contact between those is Se–Se at 3.81 Å.", "Another structure of this formula, one built by analogy in space group P-3m1, lies 2 meV per atom above the crystal, which counts as a tie, and has nearly the same volume.", "It has no gap, as the valence and conduction bands overlap, by at least 0.05 eV.", "Its bands, in r²SCAN+rVV10, touch or overlap only slightly, and that functional can close a real gap."]}, "run_times": {"relaxation_and_ground_state": ["r²SCAN+rVV10 single point, 6 runs: from 8 s (6 atoms, 48 k-points, spin-polarised) to 75 s (12 atoms, 144 k-points, spin-polarised, light settings) on 4 vCPUs, summing to 2.6 min.", "r²SCAN+rVV10 single point, 11 runs (spin-polarised, light settings): from 10 s (6 atoms, 576 k-points) to 57 s (24 atoms, 144 k-points) on 16 vCPUs (AMD EPYC), summing to 4.6 min.", "r²SCAN+rVV10 relaxation (6 atoms, 288 k-points, spin-polarised, 13 steps): 7 s on one H100 GPU.", "r²SCAN+rVV10 relaxation, 4 runs (6 atoms): from 19 s (225 k-points, 4 steps) to 2.0 min (363 k-points, spin-polarised, 6 steps) on 4 vCPUs, summing to 3.7 min.", "r²SCAN+rVV10 relaxation, 6 runs (spin-polarised): from 30 s (12 atoms, 360 k-points, 3 steps) to 1.8 min (24 atoms, 180 k-points, 3 steps) on 16 vCPUs (AMD EPYC), summing to 6.5 min.", "r²SCAN+rVV10 single point with band energies, 2 runs (24 atoms, 180 k-points, spin-polarised): 58 s (bands at 21 k-points) and 2.4 min (bands at 120 k-points) on 16 vCPUs (AMD EPYC).", "Together these used 4.3 vCPU-hours and 7 s of an H100."]}}